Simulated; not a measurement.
{"formula": "Pd2MnSi", "space_group": "Cmcm", "property": "magnetic ground state among collinear orders", "method": {"name": "r²SCAN", "program": "dft", "known_error": "On metals of V to Ni other than oxides and halides in our tests, it told rightly whether a magnet has a net moment or is an antiferromagnet in 82 of 96, made strong magnets' net moments 14% too large on average, and gave moments to 13 of 22 that have no magnetic order. Its competing phases and elements may have used any of our builds. Put on one zero, their energies agreed within 0.13 meV per atom in nine of ten, but about one magnetic run in fifty ended in another state."}, "notes": ["The moments are spins alone, and a site's is that within a sphere whose radius is about 0.4 of its atom's shortest bond.", "The polarisation is averaged over about 0.1 eV.", "Moments that are too large can reverse the polarisation's sign, as they do in iron.", "In our tests r²SCAN made most magnetic metals' net moments too large, a few by over half. A weak moment can be several times too large, and even a large one may not be real."], "caution": "Some of these results are doubtful; see the notes after them.", "structure": {"cell": {"a": 3.277, "b": 10.059, "c": 7.106}, "sites": [["Pd", "8f", 0, 0.1355, 0.0469], ["Mn", "4c", 0, 0.4639, 0.25], ["Si", "4c", 0, 0.7446, 0.25]], "relaxed_in": "r²SCAN", "starting_structure": "a calculated one from the Alexandria database"}, "values": {"magnetic_order": "ferromagnetic", "kind_of_order_is_decided_in_this_method": true, "net_moment_μB_per_formula_unit": 4.3, "magnetisation_T": 0.86, "site_moments_μB": {"Pd": 0.11, "Mn": 4.12, "Si": -0.04}, "spin_polarisation_at_fermi_level_percent": 4, "list_of_orders": [{"order": "parallel spins", "energy_meV_per_magnetic_atom": 0}, {"order": "spins opposed in none of the Mn–Mn pairs at 3.28 Å, none at 3.62 Å and all at 5.29 Å", "energy_meV_per_magnetic_atom": 9.4}, {"order": "spins opposed in none of the Mn–Mn pairs at 3.28 Å, half at 3.62 Å and none at 5.29 Å", "energy_meV_per_magnetic_atom": 22}, {"order": "spins opposed in none of the Mn–Mn pairs at 3.28 Å, all at 3.62 Å and none at 5.29 Å", "energy_meV_per_magnetic_atom": 34}, {"order": "spins opposed in all of the Mn–Mn pairs at 3.28 Å, all at 3.62 Å and half at 5.29 Å", "energy_meV_per_magnetic_atom": 40}]}, "ground_state": {"method": "r²SCAN", "program": "dft", "energy_above_hull_meV_per_atom": 19}, "notes_on_the_results": {"notes": ["By their coarse meshes of k-points, the list's energies can be several meV off.", "This is the lowest state found from 12 collinear starts. The list's distances and energies, per Mn, are from rougher runs with fewer k-points, on the structure relaxed from parallel spins. With the two compared states relaxed and with the full k-points, the best other state lies 6.5 meV per Mn higher. The list leaves out further states, from +36 up."]}}